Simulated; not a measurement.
{"formula": "LaRuSn", "space_group": "Pnma", "property": "Mössbauer parameters", "of": {"nucleus": "99Ru"}, "method": {"name": "r²SCAN", "program": "dft", "known_error": "In our tests its isomer shifts missed 11 measured ones by 0.06 mm/s on average, of a range of 1.9."}, "notes": ["The parameters are for atoms at rest. Velocities are for the γ ray of 89.4 keV. The coupling is eQVzz, for the excited level's tabulated quadrupole moment Q of +231 mb (Stone, IAEA, INDC(NDS)-0833, 2021).", "The isomer shift is against Ru metal, from the density at the nucleus by a straight line that is fitted to the measured shifts of 11 sites. Four of those are complex ions, which we calculated in salts of our own choice. We haven't compared this nucleus's calculated couplings with measured ones.", "Spin–orbit coupling is left out, which can move the gradients at and beside Sn. In our tests it moved some heavy elements' by next to nothing, and Bi's in Bi₂Se₃ by over half."], "values": {"sites": {"Ru": {"isomer_shift_mm_per_s": -0.49, "quadrupole_coupling_mm_per_s": 1.21, "Vzz_1e21_V_per_m2": 15.6, "asymmetry": 0.37, "Vzz_axis": "towards a neighbouring La"}}}, "structure": {"cell": {"a": 7.35, "b": 4.91, "c": 7.713}, "sites": [["La", "4c", 0.0449, 0.25, 0.1729], ["Ru", "4c", 0.2659, 0.25, 0.9364], ["Sn", "4c", 0.144, 0.25, 0.5942]], "relaxed_in": "r²SCAN", "starting_structure": "a calculated one from the Alexandria database"}, "ground_state": {"method": "r²SCAN", "program": "dft", "energy_above_hull_meV_per_atom": 62, "magnetic_order": "none"}, "notes_on_the_results": {"notes": ["By Löwdin's projections, Ru's d orbitals hold 7.56 electrons, and dxy + dx²−y² − (dxz + dyz)/2 − dz² is +0.05, with z along the axis of Vzz. These counts move charge from anions to cations, so they compare only between sites with like neighbours, and to about 0.03 electron. A positive imbalance makes Vzz more positive, but uneven p orbitals, which aren't counted, often outweigh it.", "The remaining notes are on the crystal's structure and ground state.", "The crystal lies 62 meV per atom above another structure of this formula, one built by analogy with a form of CeRuSn, in space group C2/m."]}, "run_times": {"this_property": ["r²SCAN single point with electric field gradients, 2 runs (12 atoms): 10 s (320 k-points) and 20 s (648 k-points) on 16 vCPUs (Intel Xeon).", "r²SCAN single point (12 atoms, 320 k-points): 21 s on 16 vCPUs (Intel Xeon).", "Together these used 14 vCPU-minutes."]}}